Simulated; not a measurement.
{"formula": "Hf3VZn8", "space_group": "R3m", "property": "magnetocrystalline anisotropy and orbital moments", "method": {"name": "r²SCAN with spin–orbit coupling, in the projected form, by second variation, summed by tetrahedra", "program": "dft", "known_error": "On 20 ferromagnetic metals in our tests, given their measured structures and orders, it had the measured easy direction for 16 and the anisotropy constant within a factor of two for 10, but another order can reverse its sign. r²SCAN has no unique form for spins that can tilt. On 60 random magnets with small cells, in the DFT code but with smearing, older PAW data and coarser k-meshes, the spin–orbit part in its multicollinear form, which we trust less, differed from the projected form's by a median of 21%, and had the other sign for 6. In the projected form, second variation came within 10% of self-consistent runs for 56 of the 58 of those that had both."}, "notes": ["With so heavy an element, second variation can be a third off a self-consistent result.", "The anisotropy is for 0 K, and includes the dipolar energy. We haven't tested the orbital moments against measurements.", "An element's sites are numbered as they come in the structure.", "The remaining notes are on the crystal's structure and ground state.", "r²SCAN can give a metal moments that are too large, or that the real one lacks, and can choose the wrong order."], "values": {"anisotropy_constant_MJ_per_m3": 0.36, "anisotropy_energy_meV_per_magnetic_atom": 0.42, "easy_axis": "c", "direction_is_clear_of_the_k_point_error": true, "spin_magnetisation_T": 0.08, "orbital_moments_μB": {"spins along c": {"Hf1": -0.005, "Hf2": -0.073, "Hf3": -0.084, "V": -0.074, "Zn2": -0.003}, "spins along a": {"Hf1": 0.014, "Hf2": -0.049, "Hf3": -0.044, "V": -0.078, "Zn2": -0.002}}}, "structure": {"cell": {"a": 5.084, "c": 25.059}, "sites": [["Hf", "3a", 0, 0, 0], ["Hf", "3a", 0, 0, 0.127], ["Hf", "3a", 0, 0, 0.5054], ["V", "3a", 0, 0, 0.6282], ["Zn", "3a", 0, 0, 0.3149], ["Zn", "3a", 0, 0, 0.815], ["Zn", "9b", 0.1669, 0.8331, 0.3978], ["Zn", "9b", 0.1669, 0.8331, 0.8985]], "relaxed_in": "r²SCAN", "starting_structure": "a calculated one, made by putting other elements into a structure from the Materials Project or the Crystallography Open Database and relaxing it with the learned potential PET-OMat"}, "ground_state": {"method": "r²SCAN", "program": "dft", "energy_above_hull_meV_per_atom": 3, "magnetic_order": "ferromagnetic"}, "notes_on_the_results": {"notes": ["Spin–orbit coupling is added to the collinear state by second variation. In r²SCAN the spin moments within atomic spheres are Hf1 0.04, Hf2 −0.41, Hf3 −0.41, V 2.49, Zn1 −0.04 μB. The magnetic atoms are taken to be those of V.", "The easy axis is c. Spins at right angles to it, along a, cost 0.42 meV per magnetic atom more, so K = 0.358 MJ/m³, to within about 0.049 from the k-points and how they are summed.", "In meV per magnetic atom, the energy along a less that along c is made of +0.40 from spin–orbit coupling in second variation with smearing, +0.05 from removing the smearing and −0.03 from the dipolar fields between the atoms (without a sample's shape). Half the change in each element's spin–orbit energy is Hf +0.38, V −0.03, Zn +0.02. That splits what two elements cause together equally between them, and would add up to the first part if second order were exact.", "Orbital moments are means over a site's atoms, projected on orthogonalised (Löwdin) atomic orbitals, in second variation, and positive where parallel to the atom's spin.", "The anisotropy field 2|K|/M would be 10.8 T and the hardness 8.02, but no field, magnetic hardness or energy product is given as a value where μ₀M is under 0.2 T.", "The dipolar part is summed over the spin density of the run without spin–orbit coupling. It leaves out each atom's field on itself, taking an atom to be all the points that lie nearest to it.", "In its projected form, r²SCAN sees the spin density only along the direction that is being tested, so a tilt of the spins away from that direction has no exchange field.", "The finest k-mesh has 6,912 points. The directions' energies are summed on it by tetrahedra, which have no smearing but converge more slowly with the k-mesh. The density, the spin and orbital moments and the elements' shares have a Gaussian smearing of 0.1 eV. The PAW data and the cutoff, of 429 eV, are the defaults of the DFT code."]}, "run_times": {"this_property": ["r²SCAN single point (12 atoms, 256 k-points, spin-polarised): 40 s on 4 vCPUs (Intel Xeon).", "NumPy and SciPy, dipolar sum over the spin density: 6 s on 4 vCPUs (Intel Xeon).", "r²SCAN single point with force-theorem magnetic anisotropy, continued from the converged state, 2 runs (12 atoms, 256 k-points, spin-polarised): 7.0 min (2,048-point k-mesh for the non-self-consistent bands) and 15 min (6,912-point k-mesh for the non-self-consistent bands) on 4 vCPUs (Intel Xeon).", "Together these used 92 vCPU-minutes."]}}